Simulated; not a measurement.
{"formula": "C3H7NO5", "space_group": "P2_1/c", "property": "refractive index and optical absorption", "method": {"name": "r²SCAN+rVV10 by independent particles, moved to HSE06's gap, without excitons, local fields, phonons or spin–orbit coupling", "program": "dft", "known_error": "In our tests on 54 crystals with direct gaps over 1.2 eV, it missed the refractive index measured below the gap by 3% on average, while Abbe numbers were about a quarter too high, and absorption near the edge was often only half the measured."}, "notes": ["Local fields would lower the index and the absorption most for light polarised perpendicular to its chains.", "The onsets share the error of HSE06's gap. In our tests on 19 crystals other than halides to which it gave over 6 eV, HSE06 missed the measured gap, mostly an edge of absorption, by 0.65 eV on average, and was usually too narrow.", "Coordinates of k are in the reciprocal axes of the conventional cell.", "The remaining notes are on the crystal's structure and ground state.", "The gap in r²SCAN+rVV10 is typically 20 to 30% too narrow, by our tests."], "structure": {"cell": {"a": 4.078, "b": 9.04, "c": 14.17, "beta": 95.92}, "sites": [["C", "4e", -0.012, 0.2078, 0.3547], ["C", "4e", 0.1812, 0.1499, 0.844], ["C", "4e", 0.1992, 0.0689, 0.3428], ["H", "4e", 0.1337, 0.609, 0.0326], ["H", "4e", 0.2042, 0.7056, 0.2057], ["H", "4e", 0.1962, 0.2041, 0.0344], ["H", "4e", 0.2966, 0.1932, 0.1534], ["H", "4e", 0.4649, 0.6144, 0.4201], ["H", "4e", 0.4522, 0.0516, 0.7521], ["H", "4e", 0.5162, 0.1981, 0.5875], ["O", "4e", 0.152, 0.7086, 0.0591], ["O", "4e", 0.2255, 0.5229, 0.9086], ["O", "4e", 0.2205, 0.0578, 0.9072], ["O", "4e", 0.2873, 0.1399, 0.7605], ["O", "4e", 0.3188, 0.0591, 0.2641], ["N", "4e", 0.385, 0.2042, 0.0885]], "relaxed_in": "r²SCAN+rVV10", "starting_structure": "a measured one from the Crystallography Open Database"}, "values": {"refractive_index_at_long_wavelengths": 1.59, "electronic_permittivity": 2.53, "refractive_index_at_589_nm": 1.6, "refractive_index_at_589_nm_by_polarisation": {"at 19° from a": 1.5, "along b": 1.62, "at 14° from c": 1.68}, "birefringence_at_long_wavelengths": 0.17, "birefringence_at_589_nm": 0.178, "abbe_number": 59, "onset_of_direct_absorption_at_1_per_μm_eV": 6.6, "onset_above_band_gap_eV": 0.04, "onset_of_direct_absorption_at_10_per_μm_eV": 6.81, "direct_absorption_at_589_nm_per_μm": 0, "efficiency_of_an_ideal_solar_cell_0.5_μm_thick_by_direct_absorption_percent": 0.0}, "ground_state": {"method": "r²SCAN+rVV10", "program": "dft", "energy_above_hull_meV_per_atom": 92, "magnetic_order": "none"}, "notes_on_the_results": {"notes": ["Every transition is moved up by 1.30 eV, which makes the least direct gap 6.59 eV, as in HSE06. The band gap in HSE06 is 6.57 eV, and without phonons nothing is absorbed between the two.", "The transition across r²SCAN+rVV10's least direct gap, at a point near k = (0.39, 0, −0.38), is weak: its Kane energy 2|p|²/m is 0.15 eV, as a mean over polarisations. That is summed over the 2 transitions within about 0.03 eV of the lowest. The first transition at that point whose mean Kane energy is 1 eV or more lies 1.18 eV higher.", "Some polarisation reaches 1 per μm at 6.59 eV, and at 6.79 eV all of them do, a spread of 0.20 eV. The first polarisation lies along b and the last nearly perpendicular to the ab plane, 90° apart.", "Up to 14 eV, the mean ε₂, smoothed by 0.1 eV, has peaks of 1.4 at 7.0 eV, 3.1 at 8.4 eV and 1.7 at 11.3 eV.", "The remaining notes are on the crystal's structure and ground state.", "Its volume ends 7% smaller than in the measured structure from which it began. The calculation leaves out thermal and zero-point expansion."]}, "run_times": {"this_property": ["HSE06 single point with band energies (64 atoms, 12 k-points, bands at 10 k-points): 33 s on 16 vCPUs (AMD EPYC).", "r²SCAN+rVV10 single point with independent-particle optics (64 atoms, 32 k-points, 246 bands, k·p interpolation between the k-points): 43 s on 16 vCPUs (AMD EPYC).", "r²SCAN+rVV10 single point with independent-particle optics (64 atoms, 32 k-points, 1 k-point for the optics, 97 empty bands): 22 s on 16 vCPUs (AMD EPYC).", "Together these used 26 vCPU-minutes."]}}